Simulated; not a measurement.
{"formula": "Pb0.756Ca0.244Se", "space_group": "Fm-3m", "property": "random alloy", "of": {"alloy": "Pb1-xCaxSe", "x": 0.244}, "method": {"name": "r²SCAN+rVV10 on a special quasirandom cell of 90 atoms, at 0 K and without the entropy of mixing; the gap is HSE06's without spin–orbit coupling, self-consistent on one k-point, plus what a dense mesh adds in the end members, and with degenerate band edges averaged", "program": "The DFT code, and icet 4.0 for the arrangement", "known_error": "In our tests on 56 compounds of Tl, Pb or Bi, HSE06 without spin–orbit coupling missed the measured gap by 0.5 eV on average, and was usually too wide."}, "notes": ["That figure is of the gap at L, which is 0.72 eV in PbSe and 6.64 in CaSe.", "The distances are means over each shared site's 6 nearest atoms.", "The formation energy is relative to fcc Ca, fcc Pb and trigonal Se.", "Our list of phases has no other structure of this formula, so none was compared."], "caution": "Some of these results are doubtful; see the notes after them.", "values": {"band_gap_eV": 1.55, "band_gap_with_spin_orbit_eV": 1.08, "gap_type": null, "bowing_at_this_x_eV": null, "end_members_gaps_in_this_structure_eV": {"PbSe": 0.72, "CaSe": 2.96}, "mixing_energy_meV_per_atom": 11.8, "interaction_parameter_eV_per_shared_site": 0.128, "formation_energy_eV_per_atom": -1.065, "density_g_per_cm3": 7.2, "volume_Å3_per_atom": 28.3, "volume_above_vegards_law_percent": 0.6, "mean_nearest_neighbour_distances_Å": {"Pb–Se": 3.07, "Ca–Se": 2.99}}, "structure": {"cell": {"a": 6.095}, "sites": [[{"Pb": 0.756, "Ca": 0.244}, "4a", 0, 0, 0], ["Se", "4b", 0.5, 0.5, 0.5]], "relaxed_in": "r²SCAN+rVV10", "starting_structure": "one between the relaxed PbSe and CaSe, both begun in the structure of PbSe, which is a measured one from the Crystallography Open Database"}, "ground_state": {"method": "r²SCAN+rVV10", "program": "dft", "energy_above_hull_meV_per_atom": 12}, "notes_on_the_results": {"notes": ["The gap lies 0.3 eV above the line between the end members', and may be too wide by about as much, since so small a cell lacks the larger clusters that would narrow it.", "The valence top has only 50% of its weight at L, unlike an end member's, so the gap counts as neither direct nor indirect. It may be narrower in a larger cell.", "The gap with spin–orbit coupling is HSE06's, less the 0.47 eV that the coupling takes from r²SCAN+rVV10's gap in this cell.", "The bowing has no value, since a band edge is unlike the end members'. Taken as they stand, the gaps would give 3.33 eV.", "The structure is the supercell's average, in PbSe's symmetry, and the atoms lie up to 0.14 Å from its sites. A learned potential took the relaxation's first steps, and DFT finished it."]}, "run_times": {"this_property": ["r²SCAN+rVV10 single point, 8 runs (2 atoms): from 3 s (6×6×6 k-mesh, spin-polarised) to 9 s (360 k-points) on 4 vCPUs (AMD EPYC), summing to 43 s.", "r²SCAN+rVV10 relaxation, 4 runs (2 atoms): from 5 s (5×5×5 k-mesh, 2 steps) to 10 s (7×7×7 k-mesh, 4 steps) on 4 vCPUs (AMD EPYC), summing to 27 s.", "r²SCAN+rVV10 relaxation (90 atoms, 2×2×2 k-mesh, 4 steps): 3.3 min on 16 vCPUs (AMD EPYC).", "r²SCAN+rVV10 single point with band energies, 6 runs (2 atoms): from 3 s (7×7×7 k-mesh, bands at 73 k-points) to 6 s (45 k-points, bands at 3 k-points) on 4 vCPUs, summing to 26 s.", "r²SCAN+rVV10 single point with band energies (90 atoms, 1 k-point, bands at 4 k-points): 46 s on 16 vCPUs (AMD EPYC).", "r²SCAN+rVV10+SOC single point with band energies, 3 runs (2 atoms): from 4 s (6×6×6 k-mesh, bands at 6 k-points) to 8 s (45 k-points, bands at 3 k-points) on 4 vCPUs (AMD EPYC), summing to 19 s.", "r²SCAN+rVV10+SOC single point with band energies (90 atoms, 1 k-point, bands at 1 k-point): 2.6 min on 16 vCPUs (AMD EPYC).", "The learned potential PET-MAD, first guess at the structure, which DFT may not use (2 atoms): 11 s on 4 vCPUs (AMD EPYC).", "The learned potential PET-MAD, relaxations of the shaken end members, with the choice of their supercell (90 atoms): 35 s on 4 vCPUs (AMD EPYC).", "HSE06 single point with band energies, 4 runs (2 atoms, bands at 3 k-points): from 9 s (6×6×6 k-mesh) to 11 s (45 k-points) on 16 vCPUs (AMD EPYC), summing to 40 s.", "icet and the learned potential PET-MAD, search for a special quasirandom structure, and its relaxation to start DFT from (90 atoms): 36 s on 4 vCPUs (AMD EPYC).", "HSE06 single point with unfolded bands (90 atoms, 1 k-point, bands at 1 k-point): 22 min on 32 vCPUs (AMD EPYC).", "Together these used 14 vCPU-hours.", "Of these, the runs added for a random alloy's supercell (methods run: r²SCAN+rVV10, a learned potential, HSE06, r²SCAN+rVV10+SOC) used 14 vCPU-hours.", "A calculation may also rest on runs that weren't added for it.", "Its runs, timed or not, include those on its pure end members."]}}